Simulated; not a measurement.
{"material": "amorphous Si₀.₈Hf₀.₂O₂ on InAs", "family": "amorphous insulators on silicon, germanium and other cubic channels", "design": {"channel": "InAs", "host": "Si", "guest": "Hf", "share": 0.2, "nitrogen": 0}, "what": "one periodic stack of amorphous Si₀.₈Hf₀.₂O₂ and InAs(001), with two interfaces", "formula": "Hf11In48As40O122Si44", "method": "A stack is periodic, with two abrupt interfaces on InAs(001), and has no native oxide, interlayer, hydrogen or fixed charge. Both of the channel's faces end in In. The insulator has just enough extra anions to take the electrons of the faces' cut bonds. The insulator was melted and quenched between the faces by the learned potential PET-MAD, with every mass set to 25 u, under restraints that keep the channel whole, its back bonds free of anions, the anions apart and the film unpolarised. Then r²SCAN relaxed it for up to about eight steps at one k-point, with the channel's inner planes held, and lined up the two sides by the potentials at their atoms. The insulator's edges are medians over 6 cells of the glass alone, which PET-MAD quenched and r²SCAN relaxed. They are from PBE0 with 1/ε∞ of exact exchange, in one snapshot of PET-MAD's zero-point and 300 K vibrations. The channel's edges are HSE06's at r²SCAN's lattice, with the valence edge raised as spin–orbit coupling raises r²SCAN's. The code is our DFT code, but for the channel's lattice and spin–orbit shift and the glass's ε∞, which are VASP's.", "check_against_measurements": {"summary": "This method failed its check, against internal photoemission from one group on 12 channels and photoemission from seven groups on silicon. Between channels, a change in the insulator's conduction edge over the channel's valence edge was 0.68 eV off (root mean square), where 0.5 was allowed and predicting no change gives 0.70. A change of insulator was 0.69 eV off for electrons, against 0.64, and 0.87 for holes, against 0.92. Without silica, both were about twice as far off as predicting no change. Against internal photoemission, the conduction edges of insulators other than silica lay 0.5 eV too low on silicon, on average, and 0.5 eV too high on germanium. Barriers for holes were 0.7 eV too high on average, and Al₂O₃'s and HfO₂'s on silicon 0.9 to 2.3 eV too high. Nine of the alloy channels weren't compared, SiGe among them. The channel's gap, which the barrier for electrons subtracts, is unchecked, as are the density, the permittivity and the bonds.", "properties": {}}, "caveats": ["The potential feels no long-range field, and it sets where the ions near the interface end up, and so the interface's dipole. Melting eight pairs again in r²SCAN moved their mean barriers by up to 0.7 eV, and the standard errors leave that out.", "A stack has a gap if r²SCAN gives it over 0.3 eV at its one k-point. The others are averaged in, and the mean is unsound if they are the majority.", "By our own rule, a cell is partly crystallised if its cations' strongest Bragg peak is over half a perfect crystal's. Glassy ones have 0.15 to 0.4 of it, and some lie between.", "The hybrid's gaps of these glasses can miss those of real films by about 2 eV either way. Silica's is 9.9 eV against a measured 8.9 (Afanas'ev and Stesmans, 2000)."], "this_stack": {"electron_barrier_ev": 4.566, "hole_barrier_ev": 4.153, "r2scan_gap_at_one_k_point_ev": 1.322}, "mean_of_all_stacks": {"electron_barrier_ev": 4.952, "hole_barrier_ev": 3.768, "percent_with_a_gap": 100.0}, "partly_crystallised": false, "strongest_bragg_peak_of_the_cations": 0.185, "mean_atom_of_the_channel_faces": {"bonds_to_insulator_anions": 2.25, "bonds_to_insulator_cations": 0.125, "bonds_along_the_face": 0.0, "share_with_under_four_bonds": 0.0}, "largest_force_left_ev_angstrom": 0.041, "quench_ps": 13.8, "structure_from_learned_potential": {"lattice_angstrom": [[12.219, 0.0, 0.0], [0.0, 12.219, 0.0], [0.0, 0.0, 34.821]], "sites_fractional": [["In", 0.0369, 0.0127, 0.4403], ["In", 0.2024, 0.2625, 0.446], ["In", 0.0182, 0.5439, 0.4283], ["In", 0.2564, 0.7375, 0.4307], ["In", 0.5107, 0.0538, 0.4311], ["In", 0.7644, 0.2453, 0.4506], ["In", 0.5409, 0.5151, 0.4371], ["In", 0.7384, 0.7791, 0.4445], ["As", 0.1212, 0.3867, 0.3926], ["As", 0.3548, 0.1482, 0.3928], ["As", 0.1372, 0.879, 0.3932], ["As", 0.3865, 0.6093, 0.3925], ["As", 0.6497, 0.3727, 0.3967], ["As", 0.8818, 0.1209, 0.4011], ["As", 0.6214, 0.8955, 0.3963], ["As", 0.8615, 0.6515, 0.3964], ["In", 0.995, 0.248, 0.3524], ["In", 0.2594, 0.0073, 0.3492], ["In", 0.0025, 0.7584, 0.351], ["In", 0.2545, 0.4983, 0.3486], ["In", 0.5037, 0.2579, 0.3528], ["In", 0.7579, 0.0065, 0.3518], ["In", 0.5024, 0.7538, 0.3521], ["In", 0.7541, 0.5058, 0.3511], ["As", 0.125, 0.125, 0.307], ["As", 0.375, 0.375, 0.307], ["As", 0.125, 0.625, 0.307], ["As", 0.375, 0.875, 0.307], ["As", 0.625, 0.125, 0.307], ["As", 0.875, 0.375, 0.307], ["As", 0.625, 0.625, 0.307], ["As", 0.875, 0.875, 0.307], ["In", 0.0, 0.0, 0.2632], ["In", 0.25, 0.25, 0.2632], ["In", 0.0, 0.5, 0.2632], ["In", 0.25, 0.75, 0.2632], ["In", 0.5, 0.0, 0.2632], ["In", 0.75, 0.25, 0.2632], ["In", 0.5, 0.5, 0.2632], ["In", 0.75, 0.75, 0.2632], ["As", 0.125, 0.375, 0.2193], ["As", 0.375, 0.125, 0.2193], ["As", 0.125, 0.875, 0.2193], ["As", 0.375, 0.625, 0.2193], ["As", 0.625, 0.375, 0.2193], ["As", 0.875, 0.125, 0.2193], ["As", 0.625, 0.875, 0.2193], ["As", 0.875, 0.625, 0.2193], ["In", 0.0, 0.25, 0.1755], ["In", 0.25, 0.0, 0.1755], ["In", 0.0, 0.75, 0.1755], ["In", 0.25, 0.5, 0.1755], ["In", 0.5, 0.25, 0.1755], ["In", 0.75, 0.0, 0.1755], ["In", 0.5, 0.75, 0.1755], ["In", 0.75, 0.5, 0.1755], ["As", 0.125, 0.125, 0.1316], ["As", 0.375, 0.375, 0.1316], ["As", 0.125, 0.625, 0.1316], ["As", 0.375, 0.875, 0.1316], ["As", 0.625, 0.125, 0.1316], ["As", 0.875, 0.375, 0.1316], ["As", 0.625, 0.625, 0.1316], ["As", 0.875, 0.875, 0.1316], ["In", 0.0015, 0.005, 0.0881], ["In", 0.2379, 0.2651, 0.0871], ["In", 0.9973, 0.5068, 0.0876], ["In", 0.2419, 0.7571, 0.0906], ["In", 0.5014, 0.9979, 0.0902], ["In", 0.7421, 0.2576, 0.0904], ["In", 0.498, 0.5003, 0.0882], ["In", 0.7499, 0.7499, 0.0889], ["As", 0.13, 0.4057, 0.0407], ["As", 0.3738, 0.1308, 0.0506], ["As", 0.137, 0.8886, 0.0446], ["As", 0.3684, 0.6323, 0.0497], ["As", 0.6261, 0.3818, 0.0427], ["As", 0.8776, 0.1441, 0.0499], ["As", 0.6149, 0.8632, 0.0479], ["As", 0.8769, 0.6355, 0.0424], ["In", 0.9787, 0.2914, 0.0064], ["In", 0.2932, 0.9898, 0.0026], ["In", 0.0011, 0.7752, 0.003], ["In", 0.237, 0.5632, 0.9959], ["In", 0.5231, 0.2221, 0.0083], ["In", 0.7498, 0.0031, 0.0194], ["In", 0.4745, 0.7487, 0.9997], ["In", 0.7606, 0.5008, 0.0004], ["O", 0.4358, 0.6311, 0.5056], ["O", 0.9869, 0.2913, 0.8331], ["Si", 0.233, 0.7344, 0.9373], ["O", 0.2775, 0.4861, 0.9429], ["O", 0.4428, 0.1405, 0.9567], ["O", 0.1737, 0.0269, 0.5594], ["O", 0.375, 0.1997, 0.8852], ["O", 0.6311, 0.1023, 0.9894], ["O", 0.9017, 0.3697, 0.531], ["O", 0.8666, 0.0359, 0.7942], ["O", 0.4239, 0.2728, 0.5476], ["O", 0.5401, 0.0002, 0.5583], ["O", 0.7862, 0.7114, 0.865], ["Si", 0.9197, 0.8833, 0.5151], ["Si", 0.4956, 0.0202, 0.6015], ["O", 0.1955, 0.9648, 0.6674], ["O", 0.8884, 0.6059, 0.9239], ["O", 0.5942, 0.1961, 0.4538], ["O", 0.6522, 0.4685, 0.6461], ["O", 0.6545, 0.5785, 0.759], ["O", 0.498, 0.5338, 0.9199], ["Hf", 0.8974, 0.4357, 0.9175], ["O", 0.4433, 0.4958, 0.6442], ["O", 0.8868, 0.9386, 0.5563], ["Si", 0.9304, 0.4949, 0.7526], ["O", 0.1931, 0.2333, 0.8449], ["O", 0.0506, 0.7218, 0.8017], ["O", 0.1735, 0.8386, 0.8472], ["Hf", 0.7298, 0.6067, 0.6399], ["O", 0.2406, 0.2337, 0.9417], ["O", 0.1341, 0.6531, 0.4596], ["O", 0.5715, 0.1025, 0.6892], ["Hf", 0.0268, 0.5589, 0.6131], ["O", 0.7602, 0.2166, 0.5099], ["O", 0.5278, 0.3003, 0.6634], ["Si", 0.2643, 0.8973, 0.8743], ["Si", 0.8302, 0.2086, 0.6258], ["O", 0.7043, 0.4941, 0.9433], ["Si", 0.2919, 0.1473, 0.8539], ["O", 0.6489, 0.7329, 0.6199], ["Si", 0.9439, 0.0274, 0.8315], ["O", 0.167, 0.5467, 0.8293], ["Hf", 0.1836, 0.5102, 0.8845], ["O", 0.243, 0.8447, 0.5964], ["Si", 0.0863, 0.1817, 0.7317], ["Si", 0.2794, 0.9596, 0.5716], ["O", 0.6081, 0.8375, 0.86], ["O", 0.7265, 0.7821, 0.7484], ["O", 0.7443, 0.6383, 0.693], ["Si", 0.1431, 0.1408, 0.9494], ["Si", 0.6415, 0.3068, 0.8143], ["O", 0.968, 0.8994, 0.8402], ["O", 0.215, 0.6985, 0.5411], ["O", 0.6986, 0.9263, 0.95], ["O", 0.3178, 0.4476, 0.5233], ["O", 0.5724, 0.1961, 0.8188], ["O", 0.2073, 0.2591, 0.548], ["Si", 0.8737, 0.9641, 0.6015], ["O", 0.5171, 0.9901, 0.8196], ["O", 0.5838, 0.6314, 0.8469], ["O", 0.0036, 0.7147, 0.874], ["O", 0.8774, 0.4183, 0.7851], ["Si", 0.9663, 0.3824, 0.4906], ["O", 0.6904, 0.8574, 0.6785], ["Hf", 0.4853, 0.2455, 0.4951], ["O", 0.6341, 0.6947, 0.9162], ["O", 0.3401, 0.7009, 0.9622], ["O", 0.9571, 0.1684, 0.543], ["O", 0.816, 0.8589, 0.4874], ["Si", 0.5077, 0.9226, 0.8592], ["O", 0.107, 0.2419, 0.7729], ["O", 0.8663, 0.6117, 0.7522], ["O", 0.0536, 0.5237, 0.7657], ["O", 0.7935, 0.9809, 0.7279], ["O", 0.0605, 0.5397, 0.5604], ["O", 0.8875, 0.3671, 0.4536], ["O", 0.3625, 0.0209, 0.6009], ["Si", 0.5899, 0.1869, 0.6546], ["O", 0.5362, 0.8408, 0.5076], ["O", 0.4861, 0.1153, 0.7571], ["O", 0.4785, 0.5131, 0.5669], ["O", 0.8789, 0.8277, 0.9193], ["O", 0.0596, 0.1325, 0.9128], ["Si", 0.9884, 0.3594, 0.6784], ["O", 0.8761, 0.5994, 0.6181], ["Si", 0.2359, 0.7108, 0.5857], ["Hf", 0.1133, 0.7998, 0.7438], ["O", 0.4419, 0.9124, 0.9798], ["Si", 0.4383, 0.5064, 0.5219], ["Si", 0.4868, 0.7376, 0.4828], ["O", 0.8757, 0.894, 0.9898], ["O", 0.7513, 0.9238, 0.6116], ["O", 0.5885, 0.3907, 0.846], ["O", 0.5159, 0.4314, 0.493], ["Si", 0.3895, 0.5101, 0.6025], ["O", 0.8009, 0.2623, 0.5847], ["O", 0.2525, 0.0291, 0.8702], ["Si", 0.0855, 0.2157, 0.8176], ["O", 0.9843, 0.8965, 0.7524], ["O", 0.9074, 0.2876, 0.6515], ["O", 0.8903, 0.0897, 0.8674], ["Si", 0.4744, 0.9534, 0.5214], ["O", 0.5844, 0.6246, 0.9844], ["O", 0.2066, 0.6705, 0.7621], ["Si", 0.7467, 0.654, 0.7387], ["O", 0.054, 0.4414, 0.65], ["Si", 0.309, 0.3395, 0.5535], ["O", 0.361, 0.136, 0.8151], ["O", 0.2085, 0.0291, 0.9559], ["O", 0.0037, 0.9722, 0.4963], ["Si", 0.2513, 0.0017, 0.7078], ["O", 0.129, 0.693, 0.6151], ["Si", 0.907, 0.0027, 0.751], ["O", 0.4699, 0.0559, 0.4914], ["Hf", 0.4876, 0.5082, 0.8411], ["Si", 0.5708, 0.4758, 0.7559], ["Hf", 0.1064, 0.1466, 0.5251], ["O", 0.8718, 0.0477, 0.9381], ["O", 0.3567, 0.271, 0.4687], ["O", 0.1338, 0.7034, 0.969], ["O", 0.7673, 0.2797, 0.8238], ["Hf", 0.0796, 0.6417, 0.5154], ["O", 0.5405, 0.9212, 0.6282], ["O", 0.0593, 0.0862, 0.8212], ["O", 0.3877, 0.8623, 0.8612], ["O", 0.5928, 0.6789, 0.4605], ["O", 0.977, 0.105, 0.733], ["O", 0.3514, 0.9183, 0.5352], ["O", 0.3929, 0.7958, 0.4582], ["O", 0.7195, 0.1995, 0.6506], ["O", 0.982, 0.7655, 0.5228], ["O", 0.8571, 0.4417, 0.862], ["O", 0.0699, 0.2773, 0.7004], ["O", 0.2137, 0.6563, 0.9005], ["O", 0.8873, 0.263, 0.9171], ["Si", 0.6974, 0.8904, 0.723], ["Hf", 0.5513, 0.0025, 0.9513], ["Si", 0.049, 0.7963, 0.8413], ["O", 0.2427, 0.8548, 0.9181], ["Si", 0.9259, 0.14, 0.909], ["O", 0.2251, 0.9104, 0.7403], ["O", 0.0839, 0.7667, 0.6898], ["Si", 0.5403, 0.4309, 0.6668], ["O", 0.1968, 0.1162, 0.7209], ["O", 0.5193, 0.001, 0.8963], ["Si", 0.3682, 0.2217, 0.9306], ["O", 0.8842, 0.0894, 0.6171], ["O", 0.0025, 0.5115, 0.4873], ["O", 0.9254, 0.4347, 0.7109], ["O", 0.5763, 0.9343, 0.7346], ["O", 0.3282, 0.6297, 0.6023], ["O", 0.3831, 0.0083, 0.7032], ["O", 0.0563, 0.4475, 0.9085], ["Si", 0.8734, 0.3597, 0.8267], ["Si", 0.4857, 0.109, 0.8028], ["O", 0.3077, 0.4069, 0.5947], ["O", 0.969, 0.8973, 0.6244], ["O", 0.4312, 0.3382, 0.9391], ["O", 0.5327, 0.4635, 0.7119], ["O", 0.1523, 0.1127, 0.4695], ["Hf", 0.1092, 0.8496, 0.6434], ["Si", 0.655, 0.7189, 0.8707], ["Si", 0.8317, 0.9232, 0.9463], ["Si", 0.3921, 0.4553, 0.9226], ["Si", 0.8507, 0.2495, 0.5416], ["Si", 0.6086, 0.5855, 0.941], ["O", 0.5384, 0.1369, 0.6159], ["O", 0.4705, 0.5009, 0.7858], ["O", 0.0721, 0.3005, 0.4891], ["O", 0.6281, 0.364, 0.7721], ["Si", 0.6567, 0.8589, 0.6339], ["O", 0.3527, 0.4579, 0.8767], ["Si", 0.8861, 0.71, 0.8965], ["O", 0.8909, 0.4088, 0.9776], ["Si", 0.502, 0.0372, 0.7206], ["Si", 0.1266, 0.6074, 0.7909], ["O", 0.077, 0.1725, 0.9871]]}, "structure_after_r2scan": {"lattice_angstrom": [[12.219, 0.0, 0.0], [0.0, 12.219, 0.0], [0.0, 0.0, 34.821]], "sites_fractional": [["In", 0.0333, 0.0005, 0.4382], ["In", 0.2017, 0.2505, 0.446], ["In", 0.0145, 0.5305, 0.4252], ["In", 0.2543, 0.7252, 0.4294], ["In", 0.5036, 0.0402, 0.43], ["In", 0.7574, 0.2313, 0.4491], ["In", 0.5379, 0.5022, 0.4359], ["In", 0.734, 0.767, 0.4432], ["As", 0.1224, 0.3761, 0.3918], ["As", 0.3521, 0.1415, 0.3922], ["As", 0.137, 0.8691, 0.3923], ["As", 0.386, 0.5994, 0.3913], ["As", 0.6474, 0.3638, 0.3952], ["As", 0.8797, 0.1119, 0.4001], ["As", 0.6184, 0.8864, 0.3956], ["As", 0.8593, 0.644, 0.3954], ["In", 0.9914, 0.243, 0.3525], ["In", 0.2551, 0.0027, 0.3489], ["In", 0.9987, 0.7537, 0.3507], ["In", 0.2496, 0.4937, 0.3481], ["In", 0.4991, 0.253, 0.3526], ["In", 0.7536, 0.0011, 0.3516], ["In", 0.4984, 0.7488, 0.3519], ["In", 0.7502, 0.5013, 0.3508], ["As", 0.125, 0.125, 0.307], ["As", 0.375, 0.375, 0.307], ["As", 0.125, 0.625, 0.307], ["As", 0.375, 0.875, 0.307], ["As", 0.625, 0.125, 0.307], ["As", 0.875, 0.375, 0.307], ["As", 0.625, 0.625, 0.307], ["As", 0.875, 0.875, 0.307], ["In", 0.0, 0.0, 0.2632], ["In", 0.25, 0.25, 0.2632], ["In", 0.0, 0.5, 0.2632], ["In", 0.25, 0.75, 0.2632], ["In", 0.5, 0.0, 0.2632], ["In", 0.75, 0.25, 0.2632], ["In", 0.5, 0.5, 0.2632], ["In", 0.75, 0.75, 0.2632], ["As", 0.125, 0.375, 0.2193], ["As", 0.375, 0.125, 0.2193], ["As", 0.125, 0.875, 0.2193], ["As", 0.375, 0.625, 0.2193], ["As", 0.625, 0.375, 0.2193], ["As", 0.875, 0.125, 0.2193], ["As", 0.625, 0.875, 0.2193], ["As", 0.875, 0.625, 0.2193], ["In", 0.0, 0.25, 0.1755], ["In", 0.25, 0.0, 0.1755], ["In", 0.0, 0.75, 0.1755], ["In", 0.25, 0.5, 0.1755], ["In", 0.5, 0.25, 0.1755], ["In", 0.75, 0.0, 0.1755], ["In", 0.5, 0.75, 0.1755], ["In", 0.75, 0.5, 0.1755], ["As", 0.125, 0.125, 0.1316], ["As", 0.375, 0.375, 0.1316], ["As", 0.125, 0.625, 0.1316], ["As", 0.375, 0.875, 0.1316], ["As", 0.625, 0.125, 0.1316], ["As", 0.875, 0.375, 0.1316], ["As", 0.625, 0.625, 0.1316], ["As", 0.875, 0.875, 0.1316], ["In", 0.0016, 0.0031, 0.0875], ["In", 0.242, 0.2603, 0.0864], ["In", 0.9995, 0.5038, 0.0869], ["In", 0.2441, 0.7541, 0.0899], ["In", 0.5032, 0.9961, 0.0891], ["In", 0.7444, 0.2534, 0.0891], ["In", 0.5025, 0.4956, 0.0874], ["In", 0.7502, 0.7484, 0.0876], ["As", 0.1295, 0.3971, 0.0395], ["As", 0.3739, 0.1254, 0.0474], ["As", 0.1353, 0.8834, 0.0438], ["As", 0.365, 0.6216, 0.0493], ["As", 0.6261, 0.3731, 0.0403], ["As", 0.8736, 0.1341, 0.0473], ["As", 0.6119, 0.8579, 0.0459], ["As", 0.8747, 0.6268, 0.0409], ["In", 0.979, 0.2801, 0.0052], ["In", 0.2902, 0.9818, 0.0005], ["In", 0.9993, 0.767, 0.0028], ["In", 0.2344, 0.5523, 0.9941], ["In", 0.5229, 0.213, 0.0036], ["In", 0.7461, 0.9947, 0.0141], ["In", 0.4682, 0.7361, 0.9985], ["In", 0.7657, 0.4873, 0.9973], ["O", 0.4305, 0.6115, 0.5012], ["O", 0.9787, 0.2619, 0.8259], ["Si", 0.2224, 0.718, 0.9357], ["O", 0.2694, 0.4658, 0.9411], ["O", 0.4312, 0.1164, 0.9525], ["O", 0.1685, 0.0085, 0.5572], ["O", 0.367, 0.1799, 0.8813], ["O", 0.6265, 0.092, 0.9835], ["O", 0.895, 0.3538, 0.5278], ["O", 0.864, 0.0124, 0.788], ["O", 0.4197, 0.2566, 0.5463], ["O", 0.5347, 0.9771, 0.5572], ["O", 0.7761, 0.6834, 0.861], ["Si", 0.9202, 0.868, 0.5124], ["Si", 0.4895, 0.9935, 0.6004], ["O", 0.1881, 0.9367, 0.6625], ["O", 0.8794, 0.5768, 0.9189], ["O", 0.5895, 0.181, 0.4512], ["O", 0.6423, 0.4439, 0.6392], ["O", 0.6572, 0.5484, 0.755], ["O", 0.4876, 0.5149, 0.9232], ["Hf", 0.8946, 0.4077, 0.9127], ["O", 0.4337, 0.4727, 0.641], ["O", 0.8878, 0.9205, 0.5537], ["Si", 0.93, 0.4649, 0.7495], ["O", 0.1853, 0.2083, 0.8402], ["O", 0.0482, 0.6955, 0.7983], ["O", 0.1636, 0.8162, 0.8442], ["Hf", 0.7256, 0.5786, 0.6343], ["O", 0.2307, 0.2119, 0.9369], ["O", 0.1315, 0.6367, 0.4567], ["O", 0.5683, 0.0822, 0.6878], ["Hf", 0.0242, 0.5292, 0.6085], ["O", 0.7486, 0.2049, 0.5085], ["O", 0.5196, 0.2773, 0.6599], ["Si", 0.2543, 0.8743, 0.8714], ["Si", 0.8246, 0.1873, 0.6233], ["O", 0.6933, 0.4747, 0.9433], ["Si", 0.2851, 0.1246, 0.8502], ["O", 0.6475, 0.7061, 0.6138], ["Si", 0.9381, 0.0018, 0.8262], ["O", 0.1716, 0.5275, 0.8275], ["Hf", 0.1805, 0.4901, 0.883], ["O", 0.2327, 0.8232, 0.5928], ["Si", 0.0898, 0.1504, 0.7262], ["Si", 0.2728, 0.9388, 0.5693], ["O", 0.5942, 0.8025, 0.8544], ["O", 0.7279, 0.7516, 0.7422], ["O", 0.741, 0.6049, 0.6876], ["Si", 0.133, 0.1201, 0.9457], ["Si", 0.633, 0.2743, 0.808], ["O", 0.9581, 0.8732, 0.8347], ["O", 0.2119, 0.6769, 0.5376], ["O", 0.6901, 0.9061, 0.9484], ["O", 0.3124, 0.4279, 0.5193], ["O", 0.5701, 0.1596, 0.8095], ["O", 0.203, 0.2389, 0.5439], ["Si", 0.8659, 0.9423, 0.5986], ["O", 0.5035, 0.9584, 0.8166], ["O", 0.5778, 0.5928, 0.8455], ["O", 0.9926, 0.6911, 0.8701], ["O", 0.8656, 0.3905, 0.7798], ["Si", 0.9609, 0.3663, 0.4877], ["O", 0.6952, 0.8263, 0.6724], ["Hf", 0.486, 0.2299, 0.4946], ["O", 0.6257, 0.6714, 0.9133], ["O", 0.3302, 0.6846, 0.9604], ["O", 0.9491, 0.1515, 0.5385], ["O", 0.8168, 0.8489, 0.4841], ["Si", 0.497, 0.891, 0.8562], ["O", 0.106, 0.2115, 0.7674], ["O", 0.8689, 0.5828, 0.7459], ["O", 0.0492, 0.4905, 0.7671], ["O", 0.7964, 0.9499, 0.7216], ["O", 0.0588, 0.5164, 0.5559], ["O", 0.8821, 0.3501, 0.4508], ["O", 0.3566, 0.9949, 0.5995], ["Si", 0.5842, 0.1645, 0.6525], ["O", 0.5329, 0.8204, 0.5069], ["O", 0.4652, 0.0704, 0.7526], ["O", 0.4695, 0.4965, 0.5641], ["O", 0.865, 0.7987, 0.9167], ["O", 0.0521, 0.1058, 0.9087], ["Si", 0.993, 0.3296, 0.6744], ["O", 0.8724, 0.5664, 0.6129], ["Si", 0.2281, 0.6898, 0.5824], ["Hf", 0.1113, 0.7702, 0.7394], ["O", 0.4354, 0.8971, 0.9776], ["Si", 0.4322, 0.488, 0.519], ["Si", 0.4832, 0.721, 0.4806], ["O", 0.8703, 0.8774, 0.9866], ["O", 0.7417, 0.9021, 0.6053], ["O", 0.5731, 0.3533, 0.8398], ["O", 0.5135, 0.4137, 0.4912], ["Si", 0.3804, 0.4915, 0.5995], ["O", 0.7984, 0.2452, 0.5826], ["O", 0.2476, 0.0062, 0.8666], ["Si", 0.0801, 0.1877, 0.8121], ["O", 0.9852, 0.8693, 0.7489], ["O", 0.9053, 0.261, 0.6493], ["O", 0.885, 0.065, 0.8619], ["Si", 0.4701, 0.9335, 0.5198], ["O", 0.5814, 0.6168, 0.9836], ["O", 0.2, 0.6383, 0.7574], ["Si", 0.7476, 0.6229, 0.7333], ["O", 0.0546, 0.4115, 0.645], ["Si", 0.3029, 0.321, 0.5502], ["O", 0.3552, 0.1139, 0.8116], ["O", 0.198, 0.0093, 0.9543], ["O", 0.0051, 0.9581, 0.4944], ["Si", 0.2516, 0.969, 0.7019], ["O", 0.1194, 0.6691, 0.6106], ["Si", 0.9077, 0.975, 0.7456], ["O", 0.4698, 0.0368, 0.4902], ["Hf", 0.4782, 0.4756, 0.8361], ["Si", 0.5687, 0.45, 0.7512], ["Hf", 0.0998, 0.126, 0.5224], ["O", 0.8631, 0.021, 0.9323], ["O", 0.3568, 0.2516, 0.4684], ["O", 0.1249, 0.6904, 0.968], ["O", 0.7585, 0.2515, 0.819], ["Hf", 0.0756, 0.6232, 0.512], ["O", 0.5351, 0.8924, 0.6262], ["O", 0.0552, 0.0579, 0.8162], ["O", 0.3763, 0.8332, 0.8592], ["O", 0.5901, 0.6648, 0.4581], ["O", 0.9798, 0.0742, 0.7265], ["O", 0.3455, 0.9, 0.5326], ["O", 0.3913, 0.7839, 0.4565], ["O", 0.7132, 0.1809, 0.6477], ["O", 0.9804, 0.749, 0.5191], ["O", 0.852, 0.4126, 0.8571], ["O", 0.0764, 0.2444, 0.6941], ["O", 0.2008, 0.6369, 0.8998], ["O", 0.88, 0.2367, 0.9121], ["Si", 0.6998, 0.86, 0.7168], ["Hf", 0.5433, 0.9846, 0.948], ["Si", 0.0404, 0.7714, 0.8375], ["O", 0.2301, 0.8366, 0.9154], ["Si", 0.9188, 0.1135, 0.9042], ["O", 0.2271, 0.8759, 0.734], ["O", 0.0771, 0.7386, 0.6858], ["Si", 0.5331, 0.4078, 0.6621], ["O", 0.2011, 0.0838, 0.7169], ["O", 0.5138, 0.9688, 0.8932], ["Si", 0.3587, 0.1994, 0.9268], ["O", 0.8751, 0.0672, 0.6141], ["O", 0.9958, 0.4957, 0.4838], ["O", 0.9354, 0.4034, 0.7081], ["O", 0.578, 0.9038, 0.7276], ["O", 0.3212, 0.6121, 0.6003], ["O", 0.383, 0.9716, 0.6944], ["O", 0.0524, 0.4202, 0.9035], ["Si", 0.865, 0.331, 0.8214], ["Si", 0.4753, 0.0753, 0.7981], ["O", 0.2963, 0.3912, 0.5908], ["O", 0.9565, 0.8729, 0.6228], ["O", 0.4222, 0.3151, 0.9368], ["O", 0.5312, 0.4423, 0.707], ["O", 0.1501, 0.098, 0.467], ["Hf", 0.0982, 0.823, 0.6397], ["Si", 0.6452, 0.6875, 0.8676], ["Si", 0.8226, 0.8982, 0.943], ["Si", 0.3852, 0.4348, 0.9218], ["Si", 0.844, 0.2339, 0.5389], ["Si", 0.6003, 0.5682, 0.9412], ["O", 0.5328, 0.1097, 0.6147], ["O", 0.4677, 0.4765, 0.7807], ["O", 0.0669, 0.2853, 0.4865], ["O", 0.621, 0.3346, 0.7662], ["Si", 0.6532, 0.8314, 0.6287], ["O", 0.3494, 0.4368, 0.8753], ["Si", 0.8755, 0.6834, 0.8926], ["O", 0.8896, 0.3902, 0.9731], ["Si", 0.4978, 0.0036, 0.715], ["Si", 0.1238, 0.5804, 0.7887], ["O", 0.0654, 0.1577, 0.9823]]}, "definitions": "The barrier for holes is the channel's valence edge less the insulator's, and that for electrons is the insulator's conduction edge less the channel's. By our own rule, the glass's valence edge passes over one filled level for every 20 anions, which in oxides usually puts it 0.2 to 0.7 eV under the highest, and with nitrogen can put it further. Its conduction edge passes over up to as many empty levels that are spread over fewer than ten atoms.", "run_times": ["r²SCAN and HSE06 on the channel's crystal in our DFT code (8 atoms): 52 s on 16 vCPUs (AMD EPYC).", "melt, quench and vibrations of the glass with PET-MAD, 6 runs (105 atoms): 878 to 936 s each on 4 vCPUs (Intel Xeon).", "r²SCAN relaxation of the glass in our DFT code, 6 runs (105 atoms): 92 to 231 s each on 16 vCPUs (AMD EPYC, Intel Xeon).", "levels of the glass in our DFT code, once with HSE06 and twice with dielectric-dependent PBE0, 6 runs (105 atoms): 227 to 608 s each on 16 vCPUs (AMD EPYC, Intel Xeon).", "melt and quench of the insulator on the channel with PET-MAD, 10 runs (265 atoms): 1,218 to 4,780 s each on 16 vCPUs (AMD EPYC).", "r²SCAN relaxation of the stack in our DFT code, 10 runs (265 atoms): 267 to 689 s each on 16 vCPUs (AMD EPYC, Intel Xeon)."]}